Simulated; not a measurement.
{"formula": "Ra3Fe2O8", "space_group": "R-3m", "property": "refractive index and optical absorption", "method": {"name": "r²SCAN+U by independent particles, moved to HSE06's gap, without excitons, local fields, phonons or spin–orbit coupling", "program": "dft", "known_error": "We have no test on magnets, and in our tests on 54 other crystals with direct gaps over 1.2 eV, it missed the refractive index measured below the gap by 3% on average."}, "notes": ["HSE06 can hold up moments and open a false gap in a compound that is really a metal, as many with one d electron or a mixed valence are.", "The onsets share the error of HSE06's gap. In our tests on 44 magnetic insulators of 3d metals, HSE06 missed the measured gap, mostly an edge of absorption, by 0.7 eV on average, and was usually too wide.", "Coordinates of k are in the reciprocal axes of the conventional cell.", "The remaining notes are on the crystal's structure and ground state.", "Nearly all the compounds of Ra from which the hull is built are copies of like elements' compounds, so a missing competing phase is likelier than usual.", "In our tests on oxides, the gap in r²SCAN with a U missed measured ones by 0.5 eV on average, and was about as often too wide as too narrow.", "r²SCAN+U can choose the wrong magnetic order, or give one to a crystal that really has none."], "caution": "Some of these results are doubtful; see the notes after them.", "values": {"refractive_index_at_long_wavelengths": 2.26, "electronic_permittivity": 5.13, "refractive_index_at_589_nm": 1.73, "refractive_index_at_589_nm_by_polarisation": {"across c": 2.1, "along c": 0.99}, "birefringence_at_long_wavelengths": 0.431, "birefringence_at_589_nm": 1.117, "abbe_number": null, "onset_of_direct_absorption_at_1_per_μm_eV": 1.85, "onset_above_band_gap_eV": 0.2, "onset_of_direct_absorption_at_10_per_μm_eV": 1.86, "direct_absorption_at_589_nm_per_μm": 20, "efficiency_of_an_ideal_solar_cell_0.5_μm_thick_by_direct_absorption_percent": 20.8}, "structure": {"cell": {"a": 5.754, "c": 22.649}, "sites": [["Ra", "3a", 0, 0, 0], ["Ra", "6c", 0, 0, 0.2078], ["Fe", "6c", 0, 0, 0.4038], ["O", "6c", 0, 0, 0.3267], ["O", "18h", 0.1574, 0.8426, 0.5663]], "relaxed_in": "r²SCAN+U (U = 2.5 eV on Fe)", "starting_structure": "a guess, made by putting other elements into another crystal's structure, with its cell estimated from like compounds, by learned potentials and a fit to DFT's volumes"}, "ground_state": {"method": "r²SCAN+U", "program": "dft", "energy_above_hull_meV_per_atom": 99, "magnetic_order": "antiferromagnetic"}, "notes_on_the_results": {"notes": ["Every transition is moved up by 1.31 eV, which makes the least direct gap 1.85 eV, as in HSE06. The band gap in HSE06 is 1.65 eV, and without phonons nothing is absorbed between the two.", "The transition across r²SCAN+U's least direct gap, at the zone-boundary point k = (0.5, 0, 0.5), is weak: its Kane energy 2|p|²/m is 0.08 eV, as a mean over polarisations (0.01 across c and 0.23 along c). No transition at that point up to 3.0 eV higher has a mean Kane energy of 1 eV. But absorption is strong just above that gap, so the transition across the least direct gap doesn't describe the edge.", "Up to 9 eV, the mean ε₂, smoothed by 0.1 eV, has 6 peaks, of which the lowest in energy and the most prominent are 6.9 at 2.0 eV, 4.1 at 5.4 eV, 3.8 at 6.0 eV and 3.9 at 7.9 eV.", "Light of 589 nm lies above the direct gap, so the index there is the real part of a complex one, which we haven't tested and which can change fast with the wavelength. The mean index doesn't rise from 656 nm to 486, where it is 3.55 and 1.90, so it has no Abbe number.", "The mean indices, the absorption, its onsets and the efficiency are from n and k averaged over the three principal polarisations, whose permittivities are the eigenvalues of the complex tensor. The electronic permittivity is the mean of those eigenvalues in the static limit, and so needn't be the mean index squared. At 589 nm the three polarisations have indices of 0.99, 2.10 and 2.10, and coefficients 4πk/λ of 56, 2.1 and 2.1 per μm. Where the polarisations differ much, a real film or powder can be far from their mean, depending on its grains' size and orientation. For the first polarisation, ε₁ is negative, and a flat face would reflect 63% of the light, so the coefficient says how fast light dies away inside the crystal, and not how much of a beam is absorbed. Strong transitions at lower photon energies push at least one polarisation's ε₁ near or below zero there. Local fields and those transitions' lifetimes would move and weaken that resonance, so the values at this wavelength are only rough.", "Sunlight (AM1.5G) offers 24.0 mA/cm² above the band gap of 1.65 eV, of which a film 500 nm thick on a mirror, with no reflection at its front, absorbs 16.9 by direct transitions. With only the radiative loss of a perfect absorber with that gap, a film's efficiency would be 20.8%. That is as uncertain as the absorption near the edge.", "The shift exceeds the gap that it corrects, so the strength of the absorption near the edge is uncertain. Where that absorption is strong, the index is uncertain too, even at long wavelengths. In a magnet one shift for all transitions is crude, and those within an ion's own shell, which colour many such crystals, are missing."]}, "run_times": {"this_property": ["HSE06 single point (13 atoms, 32 k-points, spin-polarised): 16 s on 16 vCPUs (AMD EPYC).", "r²SCAN+U single point with independent-particle optics, 2 runs (13 atoms, 196 k-points, spin-polarised): 3.2 min (1 k-point for the optics, 43 empty bands) and 34 min (70 empty bands, k·p interpolation between the k-points) on 4 vCPUs (Intel Xeon).", "Together these used 2.6 vCPU-hours."]}}